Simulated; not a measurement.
{"material": "amorphous SiO₂/largely crystalline HfO₂ with an oxide layer of 75% Zr and 25% Mg", "family": "dipole layers between amorphous silica and largely crystalline hafnia", "design": {"dopant": "Mg", "codopant": "Zr", "share": 75}, "added_cations_1e14_per_cm2": {"Mg": 1.81, "Zr": 5.44}, "method": "Learned potentials made this structure. NEP89 quenched the two films, and PET-MAD relaxed them, and then, with every mass set to 25 u, melted the middle of the stack at 5000 K, held it at 3200 K for 4.5 ps, cooled it to 1400 K in 9 ps and then to 100 K, and relaxed it. r²SCAN at 500 eV (PAW, Γ point, dipole correction) then relaxed it for up to 12 steps, towards 0.12 eV/Å. Atoms tagged 0 stayed where the potentials put them, and those tagged 2 moved as one body. The undoped stacks' and crystalline oxides' values were calculated beforehand in the DFT code, with the same PAW files. A threshold shift is the vacuum step of a blank, which is the same stack with a layer of HfO₂, less this stack's.", "check_against_measurements": "This method missed its check: for six elements, differences between mean shifts were 0.32 V off, where 0.25 was allowed and predicting no change gives 0.44. That supports a large change's direction, and not its size. The other quantities are unchecked. No measured shift was compared for Zr.", "limits": "There is no silicon channel, gate metal or fixed charge, and the layer was put at the interface by hand. The potentials have no explicit long-range electrostatics. PET-MAD's energies favour large dipoles more than r²SCAN's do, so it probably exaggerates differences between layers. The slab's free faces can set its gap. The melt's height is fixed by an assumed volume for each oxide, which the added thickness mostly repeats.", "note": "This is one small glass. Its step scatters from glass to glass by 0.6 to 1.2 V, depending on the layer, so only the mean of many is a prediction. A state's shares are as the DFT code divides it among the atoms, and another division would give other shares.", "zero_of_the_shifts": "The blank only adds HfO₂ to HfO₂, which should shift nothing, yet its vacuum step lies 0.26 ± 0.05 V from that of the stack with no layer, for an unknown cause. So the zero of these shifts is unsure by about that much, and those from the blank were mostly more negative than the measured ones. This layer's mean shift is negative from the blank and positive from the stack with no layer, so the calculation doesn't show which way it moves a threshold.", "threshold_shift_of_all_cells_V": {"mean": -0.092, "standard_error": 0.061, "cells": 128, "mean_from_the_stack_with_no_layer": 0.173}, "r2SCAN": {"vacuum_step_hafnia_less_silica_eV": -1.394, "slab_gap_eV": 3.835, "highest_filled_state_shares": {"O": 0.94, "Si": 0.0, "Hf": 0.04, "Zr": 0.02, "Mg": 0.0}, "lowest_empty_state_shares": {"O": 0.39, "Si": 0.0, "Hf": 0.23, "Zr": 0.37, "Mg": 0.0}, "threshold_shift_V": -0.992, "largest_force_left_eV_per_angstrom": 0.067, "dopants": {"Mg": {"effective_coordination_number": 4.46, "oxygen_bond_angstrom": 2.045, "share_of_its_oxygens_on_Si": 0.2, "share_of_its_oxygens_on_Hf": 0.7}, "Zr": {"effective_coordination_number": 4.74, "oxygen_bond_angstrom": 2.056, "share_of_its_oxygens_on_Si": 0.36, "share_of_its_oxygens_on_Hf": 0.56}}, "Si_O_Si_bridges": 43, "oxygens_on_one_Si": 10, "O_O_bonds": 0}, "structure_from_the_learned_potentials": {"cell_angstrom": [10.5, 10.5, 29.0], "elements": "O Si Si Si O O O Si O O O Si Si O Si O Si Si Si O Si O O Si O O O Si Si O O O O O Si O O Si O O Si O O O O Si O O Si O O O O Si O Si O O O Si Si O O Si O O O O O O O O Hf O O Hf O O O O Hf O O Hf Hf O Hf O O O Hf O Hf O O O O O Hf O Hf O O O Hf O O Hf O O Hf Hf O O Hf O O O O Hf Hf O O O O Hf O Hf O O Hf O O O Hf O O O Hf O Hf O O Hf O O Zr Zr Zr O O O O O O O O O Zr Mg O Zr Mg O O Zr", "tags": "1110001111100100011011100101100111000101100000110010101100000111001000012121221112122112221111122121211122121111212222112211112222121122222211211111111111111111111111", "positions_angstrom": [[5.172, 2.883, 12.201], [5.952, 7.618, 12.117], [6.607, 7.115, 9.232], [1.159, 3.825, 6.015], [6.919, 7.622, 6.031], [6.469, 1.469, 6.252], [10.381, 4.232, 9.984], [9.449, 3.48, 11.068], [7.108, 5.417, 16.194], [1.609, 1.044, 13.121], [3.846, 9.518, 11.465], [8.874, 3.632, 6.341], [10.361, 4.846, 8.516], [3.86, 1.389, 10.439], [3.841, 4.795, 5.819], [1.033, 4.197, 7.602], [7.846, 0.888, 6.93], [8.27, 1.063, 10.005], [3.421, 10.385, 10.175], [4.77, 3.497, 5.42], [10.308, 7.286, 13.254], [10.404, 2.68, 12.071], [2.517, 3.177, 11.88], [8.081, 8.376, 6.915], [1.217, 0.791, 8.252], [8.62, 4.524, 11.953], [1.856, 8.238, 7.433], [7.359, 10.36, 12.689], [0.528, 10.438, 9.429], [8.982, 2.022, 6.634], [10.392, 9.069, 8.885], [4.545, 8.784, 16.541], [5.709, 7.683, 10.491], [9.366, 6.988, 11.943], [2.26, 1.358, 7.149], [3.602, 4.779, 7.418], [3.718, 9.927, 8.643], [1.34, 2.599, 12.807], [2.317, 4.683, 5.227], [8.341, 2.648, 10.236], [3.978, 2.851, 11.199], [7.567, 8.204, 8.474], [1.594, 2.268, 6.001], [10.159, 4.002, 5.389], [4.715, 6.122, 5.498], [6.066, 3.047, 6.303], [6.992, 8.789, 12.573], [7.36, 0.425, 11.176], [0.318, 7.854, 7.908], [0.245, 6.421, 8.682], [9.817, 0.612, 10.207], [8.157, 9.908, 6.374], [0.75, 5.992, 13.64], [4.162, 3.597, 8.361], [0.852, 8.462, 12.889], [8.139, 5.993, 11.552], [7.372, 3.883, 5.779], [3.384, 2.216, 7.962], [7.768, 0.681, 8.515], [3.17, 9.232, 7.266], [5.41, 7.195, 6.507], [4.085, 3.901, 9.927], [7.682, 6.11, 9.97], [0.602, 4.885, 14.797], [5.585, 6.609, 8.022], [2.811, 0.039, 6.373], [1.761, 10.215, 10.484], [9.612, 7.793, 6.788], [8.996, 4.578, 7.663], [4.389, 8.449, 6.575], [5.712, 3.369, 7.875], [8.637, 0.128, 13.609], [4.222, 10.468, 23.345], [1.639, 6.984, 18.256], [5.694, 10.47, 21.96], [3.026, 0.097, 19.669], [2.929, 8.726, 23.717], [8.214, 6.968, 21.765], [6.625, 10.334, 18.473], [9.521, 8.656, 19.764], [0.112, 1.634, 17.783], [8.218, 3.469, 21.766], [9.349, 1.822, 16.226], [4.222, 3.469, 23.347], [6.806, 5.222, 22.251], [1.746, 8.763, 20.075], [0.568, 5.218, 18.316], [5.689, 6.97, 21.957], [0.123, 1.718, 23.768], [0.122, 8.72, 23.77], [5.684, 1.698, 18.28], [9.668, 6.915, 17.658], [8.354, 3.49, 19.594], [9.706, 5.296, 19.819], [9.572, 3.752, 17.835], [2.969, 10.47, 21.759], [5.37, 8.718, 23.773], [2.095, 5.181, 19.997], [9.474, 3.469, 23.348], [1.459, 0.051, 18.312], [1.556, 5.223, 22.246], [1.8, 1.733, 20.189], [7.084, 5.195, 19.986], [1.53, 3.332, 18.223], [1.559, 1.721, 22.244], [0.438, 6.972, 21.955], [7.156, 7.201, 17.999], [6.809, 1.719, 22.253], [6.237, 1.126, 16.387], [9.505, 1.69, 19.493], [5.646, 8.525, 18.297], [8.379, 6.958, 19.648], [5.694, 3.47, 21.96], [7.014, 3.366, 17.955], [1.558, 8.722, 22.243], [0.443, 10.471, 21.954], [0.121, 5.22, 23.77], [5.367, 5.22, 23.773], [9.555, 4.899, 15.286], [3.007, 3.259, 19.67], [9.472, 6.97, 23.347], [8.22, 10.463, 21.767], [7.012, 8.571, 20.154], [4.212, 8.884, 19.646], [4.222, 3.512, 17.975], [8.307, 10.393, 19.584], [2.967, 3.472, 21.763], [9.477, 10.467, 23.346], [8.18, 5.222, 23.721], [8.183, 1.722, 23.722], [0.45, 8.728, 18.246], [2.927, 5.225, 23.716], [7.055, 1.805, 20.046], [6.796, 6.267, 12.413], [6.808, 8.72, 22.25], [2.962, 6.979, 21.761], [0.442, 3.472, 21.955], [2.93, 1.722, 23.716], [4.219, 6.971, 23.346], [5.371, 1.719, 23.773], [3.057, 7.108, 19.659], [4.352, 1.733, 19.94], [8.18, 8.719, 23.723], [8.2, 3.675, 16.14], [1.262, 8.946, 16.375], [1.231, 3.475, 14.21], [5.352, 9.078, 14.695], [2.833, 3.291, 16.289], [2.711, 10.208, 16.37], [7.176, 8.839, 15.682], [7.477, 2.586, 14.693], [4.83, 7.726, 13.288], [3.436, 9.938, 14.45], [1.784, 1.561, 16.265], [6.138, 0.337, 13.745], [4.654, 6.576, 18.614], [9.374, 7.579, 14.535], [4.204, 2.999, 15.096], [8.278, 7.053, 16.104], [6.011, 5.224, 18.081], [9.425, 10.234, 17.762], [2.291, 9.758, 12.768], [5.649, 2.4, 13.964], [3.953, 0.502, 17.844], [1.486, 4.993, 16.182], [7.913, 0.592, 15.478]]}, "structure_after_r2SCAN": {"cell_angstrom": [10.5, 10.5, 29.0], "elements": "O Si Si Si O O O Si O O O Si Si O Si O Si Si Si O Si O O Si O O O Si Si O O O O O Si O O Si O O Si O O O O Si O O Si O O O O Si O Si O O O Si Si O O Si O O O O O O O O Hf O O Hf O O O O Hf O O Hf Hf O Hf O O O Hf O Hf O O O O O Hf O Hf O O O Hf O O Hf O O Hf Hf O O Hf O O O O Hf Hf O O O O Hf O Hf O O Hf O O O Hf O O O Hf O Hf O O Hf O O Zr Zr Zr O O O O O O O O O Zr Mg O Zr Mg O O Zr", "tags": "1110001111100100011011100101100111000101100000110010101100000111001000012121221112122112221111122121211122121111212222112211112222121122222211211111111111111111111111", "positions_angstrom": [[5.125, 2.899, 12.17], [5.827, 7.53, 12.069], [6.598, 7.111, 9.209], [1.159, 3.825, 6.015], [6.919, 7.622, 6.031], [6.469, 1.469, 6.252], [10.336, 4.193, 9.965], [9.39, 3.471, 11.056], [6.975, 5.386, 16.003], [1.554, 1.049, 13.083], [3.832, 9.508, 11.442], [8.874, 3.632, 6.341], [10.361, 4.846, 8.516], [3.821, 1.401, 10.428], [3.841, 4.795, 5.819], [1.033, 4.197, 7.602], [7.846, 0.888, 6.93], [8.244, 1.037, 10.008], [3.424, 10.392, 10.164], [4.77, 3.497, 5.42], [10.206, 7.31, 13.151], [10.338, 2.661, 12.049], [2.45, 3.184, 11.823], [8.081, 8.376, 6.915], [1.217, 0.791, 8.252], [8.601, 4.542, 11.939], [1.856, 8.238, 7.433], [7.246, 10.296, 12.627], [0.51, 10.448, 9.418], [8.982, 2.022, 6.634], [10.392, 9.069, 8.885], [4.41, 8.742, 16.37], [5.666, 7.657, 10.445], [9.254, 7.037, 11.846], [2.26, 1.358, 7.149], [3.602, 4.779, 7.418], [3.718, 9.927, 8.643], [1.284, 2.594, 12.751], [2.317, 4.683, 5.227], [8.258, 2.616, 10.287], [3.929, 2.866, 11.178], [7.567, 8.204, 8.474], [1.594, 2.268, 6.001], [10.159, 4.002, 5.389], [4.715, 6.122, 5.498], [6.066, 3.047, 6.303], [6.8, 8.736, 12.591], [7.309, 0.306, 11.101], [0.318, 7.854, 7.908], [0.245, 6.421, 8.682], [9.804, 0.629, 10.195], [8.157, 9.908, 6.374], [0.65, 6.006, 13.5], [4.162, 3.597, 8.361], [0.745, 8.481, 12.773], [8.071, 5.98, 11.503], [7.372, 3.883, 5.779], [3.384, 2.216, 7.962], [7.768, 0.681, 8.515], [3.17, 9.232, 7.266], [5.41, 7.195, 6.507], [4.052, 3.92, 9.917], [7.634, 6.065, 9.924], [0.483, 4.916, 14.669], [5.585, 6.609, 8.022], [2.811, 0.039, 6.373], [1.752, 10.224, 10.462], [9.612, 7.793, 6.788], [8.996, 4.578, 7.663], [4.389, 8.449, 6.575], [5.712, 3.369, 7.875], [8.529, 0.037, 13.542], [4.099, 10.429, 23.147], [1.512, 6.949, 18.09], [5.572, 10.43, 21.762], [2.899, 0.056, 19.482], [2.807, 8.687, 23.519], [8.092, 6.928, 21.568], [6.523, 10.306, 18.258], [9.395, 8.624, 19.582], [0.001, 1.593, 17.612], [8.095, 3.429, 21.569], [9.212, 1.798, 16.098], [4.099, 3.43, 23.15], [6.683, 5.182, 22.054], [1.623, 8.727, 19.886], [0.438, 5.191, 18.159], [5.566, 6.931, 21.76], [0.0, 1.679, 23.57], [-0.0, 8.681, 23.572], [5.55, 1.672, 18.101], [9.536, 6.878, 17.501], [8.22, 3.46, 19.398], [9.573, 5.264, 19.66], [9.433, 3.75, 17.662], [2.846, 10.43, 21.561], [5.247, 8.678, 23.575], [1.97, 5.143, 19.812], [9.351, 3.429, 23.15], [1.332, 0.007, 18.129], [1.433, 5.184, 22.048], [1.662, 1.696, 19.986], [6.947, 5.158, 19.793], [1.389, 3.302, 18.038], [1.436, 1.682, 22.047], [0.315, 6.933, 21.757], [7.026, 7.155, 17.822], [6.686, 1.68, 22.055], [6.057, 1.123, 16.195], [9.366, 1.654, 19.297], [5.529, 8.498, 18.107], [8.254, 6.923, 19.46], [5.571, 3.431, 21.763], [6.881, 3.328, 17.76], [1.436, 8.682, 22.046], [0.32, 10.431, 21.756], [-0.002, 5.181, 23.573], [5.245, 5.181, 23.576], [9.429, 4.886, 15.108], [2.872, 3.219, 19.478], [9.349, 6.93, 23.15], [8.097, 10.424, 21.569], [6.878, 8.538, 19.955], [4.085, 8.846, 19.446], [4.078, 3.472, 17.79], [8.184, 10.356, 19.386], [2.844, 3.432, 21.566], [9.354, 10.428, 23.149], [8.058, 5.182, 23.523], [8.06, 1.682, 23.524], [0.33, 8.683, 18.064], [2.804, 5.186, 23.519], [6.919, 1.771, 19.852], [6.724, 6.217, 12.365], [6.685, 8.68, 22.053], [2.84, 6.939, 21.564], [0.319, 3.432, 21.757], [2.808, 1.683, 23.518], [4.096, 6.932, 23.148], [5.248, 1.68, 23.576], [2.941, 7.074, 19.47], [4.218, 1.696, 19.762], [8.058, 8.679, 23.526], [8.082, 3.649, 15.965], [1.174, 8.889, 16.204], [1.16, 3.5, 14.137], [5.228, 9.02, 14.532], [2.661, 3.286, 16.101], [2.594, 10.183, 16.205], [7.034, 8.803, 15.572], [7.39, 2.53, 14.544], [4.675, 7.592, 13.206], [3.36, 9.922, 14.304], [1.654, 1.53, 16.097], [6.028, 0.312, 13.642], [4.53, 6.543, 18.424], [9.281, 7.596, 14.43], [4.044, 2.98, 14.94], [8.142, 7.018, 15.951], [5.873, 5.19, 17.879], [9.296, 10.187, 17.565], [2.193, 9.759, 12.657], [5.539, 2.333, 13.92], [3.833, 0.453, 17.677], [1.347, 5.042, 16.056], [7.782, 0.538, 15.386]]}, "run_times": ["melt and quench of 2 cells with the learned potential PET-MAD, 64 runs (166 atoms): 2,265 to 5,915 s each on 4 vCPUs (AMD EPYC, Intel Xeon).", "r²SCAN relaxation, 128 runs (166 atoms): 116 to 1,186 s each on 16 vCPUs (AMD EPYC, Intel Xeon).", "HSE06 single point, 4 runs (166 atoms): 663 to 795 s each on 16 vCPUs (AMD EPYC, Intel Xeon)."]}